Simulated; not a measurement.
{"formula": "EuPuF6", "space_group": "Fm-3m", "property": "relaxed structure and formation energy", "method": {"name": "r²SCAN", "program": "dft", "known_error": "On compounds of Pa to Cm in our tests, with or without rVV10, it missed over 50 measured formation enthalpies by 0.07 to 0.08 eV per atom and 147 volumes by 2.2% on average."}, "notes": ["A learned potential took the relaxation's first steps, and DFT finished it. No distortion of lower symmetry was looked for, except any that an order of spins or orbitals brings, so the crystal may be unstable against one.", "The values with spin–orbit coupling rest on a further run, with no atom moved and the spins started along c. All the others leave it out. With Pa to Cm we haven't tested the coupling's effect on the formation energy against measurement, and it can differ much between functionals and between programs.", "The hull is built from a list of measured and predicted phases of these elements, in the same method. Most of those were relaxed by a learned potential and then loosely by DFT, which in a few left the potential's cell as it was.", "In our tests the cohesive energies of Th to Cm missed by up to 1 eV per atom.", "The density takes Pu's mass number as 244.", "Our list of phases has no other structure of this formula, so none was compared.", "r²SCAN can make the volume of a compound of divalent Eu 5% too small. It also binds trivalent Eu too weakly, by about 0.6 eV for each Eu atom beyond its usual error, in our test against measurement.", "A partly filled 5f shell has several states in r²SCAN, and a calculation can end in one that is up to 0.1 eV per atom above the lowest, with another gap and another ranking of the magnetic orders.", "The moments on plutonium are the spins alone, without the orbital moment, which opposes the spin and is usually as large or larger. The real moments on plutonium, and their order, may be quite different, or they may vanish.", "Plutonium has no stable isotope, so this crystal is radioactive.", "r²SCAN can give a metal moments that are too large, or that the real one lacks, and can choose the wrong order."], "caution": "Some of these results are doubtful; see the notes after them.", "values": {"formation_energy_eV_per_atom": -3.999, "energy_above_hull_meV_per_atom": 112, "cohesive_energy_eV_per_atom": 5.34, "band_gap_eV": 0.0, "states_at_fermi_level_per_eV_per_atom": 0.75, "unenhanced_sommerfeld_coefficient_mJ_per_K2_per_mol_of_atoms": 1.77, "density_g_per_cm3": 4.52, "volume_Å3_per_atom": 23.44, "magnetic_order": "ferromagnetic", "kind_of_order_is_decided_in_this_method": false, "net_moment_μB_per_formula_unit": 11.0, "formation_energy_with_spin_orbit_eV_per_atom": -3.985, "band_gap_with_spin_orbit_eV": 0.0, "states_at_fermi_level_with_spin_orbit_per_eV_per_atom": 1.79, "dimensions_of_bonding": 3, "is_polar": false, "nearest_neighbours_Å": {"Pu–F": 2.23, "Eu–F": 2.32}, "neighbours": {"Eu": "6 F at 2.32 Å [EuF₆ octahedron]", "Pu": "6 F at 2.23 Å [PuF₆ octahedron]", "F": "1 Pu at 2.23 Å and 1 Eu at 2.32 Å"}, "lowest_mixture_of_other_formulas": [{"formula": "Eu2F5", "space_group": "C2/c", "share_of_atoms": 0.438, "formation_energy_eV_per_atom": -4.216, "structure_is_from": "our own calculations"}, {"formula": "PuF4", "space_group": "C2/c", "share_of_atoms": 0.312, "formation_energy_eV_per_atom": -3.897, "structure_is_from": "the Materials Project"}, {"formula": "PuF3", "space_group": "P6_3cm", "share_of_atoms": 0.25, "formation_energy_eV_per_atom": -4.194, "structure_is_by_analogy": true}], "energy_above_that_mixture_meV_per_atom": 112}, "structure": {"cell": {"a": 9.086}, "sites": [["Eu", "4a", 0, 0, 0], ["Pu", "4b", 0.5, 0.5, 0.5], ["F", "24e", 0.2551, 0, 0]], "relaxed_in": "r²SCAN", "before_relaxation": {"source": "a calculated one from the Alexandria database", "space_group": "Fm-3m", "cell": {"a": 9.107}, "sites": [["Eu", "4a", 0, 0, 0], ["Pu", "4b", 0.5, 0.5, 0.5], ["F", "24e", 0.2576, 0, 0]]}}, "notes_on_the_results": {"notes": ["The states at the Fermi level are averaged over about 0.1 eV. Its bands overlap so little that this average may be what gives it most of them, so they and the Sommerfeld coefficient are only rough.", "Through its 6 F, Eu shares corners with 6 Pu. Through its 6 F, Pu shares corners with 6 Eu.", "The formation energy is relative to distorted bcc Eu (antiferromagnetic in r²SCAN), distorted δ-Pu (not its usual form, antiferromagnetic in r²SCAN, unlike the real metal) and F₂ molecules.", "The relaxed crystal is itself among the listed phases, one from OQMD.", "Its Eu has a moment of about 6 μB, which marks it as trivalent, or nearly so. The real trivalent ion has no moment in its ground state, since its orbital moment, which is left out here, cancels its spin. r²SCAN also puts its one empty majority-spin 4f level at or just above the Fermi level, which closes any real gap or makes it far too narrow.", "The magnetic order is undecided, since the lowest states are too close to rank with confidence.", "A distortion to a lower symmetry strains the crystal by up to 2.6% and shifts atoms by up to 0.03 Å, which is averaged out in the structure that is given. Before that averaging, Eu has 6 F (2 at 2.29 and 4 at 2.33 Å); Pu has 6 F (4 at 2.21 and 2 at 2.25 Å).", "Any gap is under 0.05 eV, as the valence and conduction bands touch or nearly do. r²SCAN puts europium's filled 4f states too high, which often closes a gap, and then makes its magnetic order unreliable. In that functional the crystal's electrons nearly fill whole bands, so the real one may well be a semiconductor. r²SCAN puts the filled 5f levels of plutonium too high and the empty ones too low, which can close a gap, and then makes its magnetic order unreliable. Such salts are usually insulators, so the real crystal may well have a gap.", "Spin–orbit coupling's change in the states at the Fermi level is so large that it may come from a sharp peak in the density of states, and is then unreliable."]}, "run_times": {"relaxation_and_ground_state": ["The learned potential PET-OMat, first guess at the structure, which DFT may not use (8 atoms): 10 s on 4 vCPUs (Intel Xeon).", "r²SCAN single point, 15 runs (spin-polarised): from 17 s (8 atoms, 4×4×4 k-mesh, light settings) to 13 min (16 atoms, 64 k-points, light settings) on 4 vCPUs (Intel Xeon), summing to 56 min.", "r²SCAN single point, 8 runs (spin-polarised): from 38 s (8 atoms, 8×8×8 k-mesh) to 4.4 min (16 atoms, 64 k-points, light settings) on 16 vCPUs, summing to 19 min.", "r²SCAN relaxation (8 atoms, 5×5×5 k-mesh, spin-polarised, 4 steps): 46 s on 4 vCPUs (Intel Xeon).", "r²SCAN relaxation, 3 runs (16 atoms, spin-polarised): from 88 s (96 k-points, 6 steps) to 12 min (108 k-points, 8 steps) on 16 vCPUs (AMD EPYC), summing to 23 min.", "r²SCAN relaxation, with its SCF unconverged, 2 runs (16 atoms, spin-polarised): 45 s (96 k-points) and 1.7 min (108 k-points) on 16 vCPUs (AMD EPYC).", "r²SCAN single point with band energies, 2 runs (8 atoms, 8×8×8 k-mesh, spin-polarised): 41 s (bands at 43 k-points) and 99 s (bands at 188 k-points) on 16 vCPUs.", "r²SCAN single point with density of states (8 atoms, 5×5×5 k-mesh, 10×10×10 k-mesh for the density of states, spin-polarised): 14 s on 16 vCPUs (AMD EPYC).", "r²SCAN+SOC single point with density of states (8 atoms, 5×5×5 k-mesh, 10×10×10 k-mesh for the density of states): 4.2 min on 16 vCPUs (AMD EPYC).", "Together these used 17 vCPU-hours."]}}